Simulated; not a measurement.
{"formula": "TbBe13", "space_group": "Fm-3c", "property": "optical response and colour of a metal", "method": {"name": "r²SCAN", "program": "our DFT code", "known_error": "In our tests on 21 metals, its reflectance near 633 nm missed the measured one by 4 percentage points in the median, but by 19 to 28 in copper, TiN and AuAl₂, and in an earlier test by 38 in VN."}, "notes": ["The spectrum is that of independent particles, without local fields or spin–orbit coupling. The free electrons' damping isn't calculated, but taken as 0.1 eV. The transitions between bands are smeared by 0.1 eV, and their lifetimes, which would smooth peaks and dips, are left out.", "A reflectance is a flat surface's at normal incidence, and the colour is that of its mirror reflection in daylight. They and ε are means over polarisations. The film is free-standing and has that mean ε, and the sunlight is AM1.5G. The sphere is far smaller than the wavelength, and a value for a range is a mean over photon energy.", "The 4f electrons of Tb are held in the core, so every transition from or to them is missing.", "The lowest plasmon is taken as the first energy at which ε₁ rises through zero with an ε₂ under 2, or under 5 if that zero is sharp. The strongest peak of energy loss can lie far higher. Over 8 eV ε₁ often grazes zero, so the plasmon can be many eV wide, and another zero could have counted. Its energy hasn't been tested against measurement.", "The remaining notes are on the crystal's structure and ground state.", "Tb is calculated as trivalent, with its 4f electrons held in the core, so their moment and levels are left out. Its PAW file is pslibrary's, regenerated with an added f projector that was set by agreement with VASP."], "structure": {"cell": {"a": 10.195}, "sites": [["Tb", "8a", 0.25, 0.25, 0.25], ["Be", "8b", 0, 0, 0], ["Be", "96i", 0, 0.1138, 0.1764]], "relaxed_in": "r²SCAN", "starting_structure": "a calculated one from the Materials Project"}, "values": {"unscreened_plasma_energy_of_free_electrons_eV": 4.22, "lowest_plasmon_eV": 17.61, "interband_onset_eV": null, "reflectance_percent": {"450 nm": 43, "550 nm": 48, "633 nm": 48, "650 nm": 48}, "permittivity_at_633_nm": {"ε1": 3.4, "ε2": 17}, "interband_ε2": {"0.5 eV": 56, "0.75 eV": 20, "1 eV": 15, "1.25 eV": 14, "1.5 eV": 13, "2 eV": 16, "3 eV": 13, "5 eV": 11}, "colour_CIELAB": {"L*": 74, "a*": 0, "b*": 4, "C*": 4}, "sunlight_absorbed_by_an_opaque_piece_percent": 46, "daylight_through_a_10_nm_film_percent": 29, "absorption_of_a_small_sphere_in_water_um2_per_um3": {"400 to 700 nm": 15, "700 to 1350 nm": 8.3}, "mean_interband_ε2_from_800_to_2500_nm": 19}, "ground_state": {"method": "r²SCAN", "program": "our DFT code", "energy_above_hull_meV_per_atom": 0, "magnetic_order_without_4f_moments": "none"}, "notes_on_the_results": {"notes": ["The mean ε₁ first rises through zero at 1.45 eV, but with an ε₂ of 14 that is too damped to count as a plasmon. The lowest zero that is sharp, or has little loss, is the plasmon at 17.61 eV.", "Up to 8 eV, the mean ε₂ of the transitions between bands has local peaks of 16 at 2.0 eV and 16 at 4.5 eV. It is already over 1 at 0.3 eV, the lowest energy that is looked at, so no onset is given. A clear window, in which it stays under 1 just above the plasmon, is looked for only where the plasmon lies under 5 eV.", "The absorption of a small sphere of it in water has no strong, clear peak between 0.5 and 5 eV, but rises to 46 μm² per μm³ by 5 eV. The sphere's plasmon needs ε₁ near −3.5 and a small ε₂."]}, "run_times": {"this_property": ["Our DFT code, r²SCAN single point with independent-particle optics (28 atoms, 6×6×6 k-mesh, 101 empty bands): 7.5 min on 4 vCPUs (AMD EPYC)."]}}